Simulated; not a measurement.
{"formula": "WSe2", "space_group": "P6_3/mmc", "property": "the optical frequencies, with the atoms that move in each", "method": {"name": "lattice dynamics at Γ, starting from the crystal as relaxed in HSE06+D3", "program": "our DFT code", "run_in": "HSE06+D3", "as_run": ["Our DFT code calculated the vibrations at Γ by perturbation theory in HSE06+D3, for the relaxed crystal. The force constants come from a coarser k-mesh than usual, and are corrected by the change that r²SCAN shows between the two."], "in_general": "The harmonic frequencies at the zone centre of the primitive cell are calculated in the ground state's own method and magnetic order, for a metal or an insulator. They leave out the longitudinal shift, anharmonicity and the rest of the zone, so they can't show that a crystal is stable. Against 15 or more crystals' measurements, r²SCAN's and HSE06's highest frequency was typically 2 or 3% off, more if soft. Our DFT code gives the force constants, or VASP the forces on displaced atoms, from which our own scripts take them. The scripts impose the crystal's symmetry and the acoustic sum rule, and find the modes."}, "notes": ["Our DFT code calculated the vibrations at Γ by perturbation theory in HSE06+D3, for the relaxed crystal. The force constants come from a coarser k-mesh than usual, and are corrected by the change that r²SCAN shows between the two."], "values": {"lowest_optical_vibration_at_Γ_in_cm⁻¹": 32, "highest_vibration_at_Γ_without_the_longitudinal_shift_in_cm⁻¹": 329}, "structure": {"cell": {"a": 3.236, "c": 12.522}, "sites": [["W", "2c", "1/3", "2/3", 0.25], ["Se", "4f", "1/3", "2/3", 0.6168]], "relaxed_in": "HSE06+D3", "starting_structure": "a measured one from the Crystallography Open Database"}, "notes_on_the_results": {"notes": ["Optical vibrations at Γ in cm⁻¹, each with the element that has the largest share of its kinetic energy: 32 (×2, 54% W), 53 (56% W), 184 (×2, 100% Se), 187 (×2, 100% Se), 261 (100% Se), 262 (×2, 54% Se), 262 (×2, 54% Se), 270 (100% Se), 325 (54% Se), 329 (56% Se). In a polar crystal these are the transverse frequencies.", "Each element's frequency in cm⁻¹, if one of its atoms moved in every primitive cell, all in step, with the other atoms held, as a root mean square over sites and directions: W 194 and Se 213. That leaves out the forces between an atom and its own copies, the nearest 3.2 Å away, so an atom that moved alone could be far faster. The root mean square of all the frequencies at Γ, with the three acoustic ones as zero, is 207 cm⁻¹."]}, "run_times": {"this_calculation": ["Our DFT code, HSE06+D3 DFPT Γ-point phonons with their ground state (6 atoms, 128 k-points): 3.8 min on 16 vCPUs (Intel Xeon).", "Our DFT code, r²SCAN DFPT Γ-point phonons with their ground state (6 atoms, 128 k-points): 49 s on 4 vCPUs (Intel Xeon).", "Our DFT code, r²SCAN DFPT Γ-point phonons with their ground state (6 atoms, 243 k-points): 9 s on 16 vCPUs (AMD EPYC).", "Together these used 67 vCPU-minutes."]}}